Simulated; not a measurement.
{"series": "Wurtzites with 2 Gd on cation sites, in a cell of 48 formula units, stress-free", "what_changes": "the host", "about": "These values are gathered from the members' own records, and the series may have further members that aren't given here. A pair of members is compared in the methods that have both. The methods disagree on it if two put it in opposite orders, each by more than any stated margin, and it's otherwise too close to tell if one is within that margin. Signs are counted likewise. A percentage is null where the mean size is within the margin. Agreement between methods doesn't show that they're right.", "quantities": [{"quantity": "the rock salt phase's energy over the wurtzite phase's, in meV per formula unit", "methods_and_checks": ["DFT, from structures that the learned potential PET-MAD proposed. Each semilocal functional has its own relaxations, and any other method is a single point on those of r²SCAN+rVV10. Rock salt's cations are always quasi-random. The nearest checks against measurements follow, for r²SCAN+rVV10. The dopant's share past which rock salt is lower than wurtzite, against where it first appears in films: 33% off on 4 values (mark 25%). This missed our marks. It's 49% against 35 to 40% in AlScN, 37% against 58% in ZnMgO, and 19% against 30% in AlCrN."], "members": [{"member": "AlN", "r²SCAN+rVV10": 359.8, "r²SCAN": 401.5, "PBEsol": 258.3, "LDA": 248.0, "HSE06": 350.9}, {"member": "GaN", "r²SCAN+rVV10": 831.7, "r²SCAN": 886.9, "PBEsol": 793.0, "LDA": 811.1, "HSE06": 896.8}, {"member": "Al0.75Sc0.25N", "r²SCAN+rVV10": 217.8, "r²SCAN": 262.6, "PBEsol": 129.8, "LDA": 112.6, "HSE06": 223.0}, {"member": "Al0.67Sc0.33N", "r²SCAN+rVV10": 155.1, "r²SCAN": 200.4, "PBEsol": 77.1, "LDA": 57.7, "HSE06": 165.0}, {"member": "Al0.83Sc0.17N", "r²SCAN+rVV10": 271.7, "r²SCAN": 315.6, "PBEsol": 178.3, "LDA": 163.7, "HSE06": 271.7}, {"member": "Ga0.75Sc0.25N", "r²SCAN+rVV10": 459.2, "r²SCAN": 514.8, "PBEsol": 428.5, "LDA": 425.6, "HSE06": 522.9}], "agreement": {"margin": 2.0, "all methods": {"on_each_member's_sign": {"agree": 6, "disagree": 0}, "on_each_pair's_order": {"agree": 15, "disagree": 0}}, "r²SCAN against r²SCAN+rVV10": {"on_each_member's_sign": {"agree": 6, "disagree": 0}, "on_each_pair's_order": {"agree": 15, "disagree": 0}, "mean_difference": 47.7, "mean_absolute_difference_as_percent_of_the_mean_size": 12.5, "mean_absolute_difference_in_changes_between_members_as_percent_of_their_mean_size": 2.5}, "PBEsol against r²SCAN+rVV10": {"on_each_member's_sign": {"agree": 6, "disagree": 0}, "on_each_pair's_order": {"agree": 15, "disagree": 0}, "mean_difference": -71.7, "mean_absolute_difference_as_percent_of_the_mean_size": 18.7, "mean_absolute_difference_in_changes_between_members_as_percent_of_their_mean_size": 12.6}, "LDA against r²SCAN+rVV10": {"on_each_member's_sign": {"agree": 6, "disagree": 0}, "on_each_pair's_order": {"agree": 15, "disagree": 0}, "mean_difference": -79.4, "mean_absolute_difference_as_percent_of_the_mean_size": 20.8, "mean_absolute_difference_in_changes_between_members_as_percent_of_their_mean_size": 16.4}, "HSE06 against r²SCAN+rVV10": {"on_each_member's_sign": {"agree": 6, "disagree": 0}, "on_each_pair's_order": {"agree": 15, "disagree": 0}, "mean_difference": 22.5, "mean_absolute_difference_as_percent_of_the_mean_size": 6.7, "mean_absolute_difference_in_changes_between_members_as_percent_of_their_mean_size": 13.5}}}, {"quantity": "the wurtzite phase's gap, in eV", "methods_and_checks": ["DFT, from structures that the learned potential PET-MAD proposed. Each semilocal functional has its own relaxations, and any other method is a single point on those of r²SCAN+rVV10. The gap counts a defect's level. The nearest checks against measurements follow. The HSE06 gap, against AlScN, AlBN, AlYN and ZnMgO films: 12% off on 13 values (mark 10%); the changes are 39% off; 7 of 8 go the right way. This missed our marks."], "members": [{"member": "AlN", "r²SCAN+rVV10": 4.53, "r²SCAN": 4.55, "PBEsol": 3.8, "LDA": 4.07, "HSE06": 5.29}, {"member": "GaN", "r²SCAN+rVV10": 2.37, "r²SCAN": 2.36, "PBEsol": 1.9, "LDA": 2.13, "HSE06": 3.24}, {"member": "Al0.75Sc0.25N", "r²SCAN+rVV10": 3.73, "r²SCAN": 3.76, "PBEsol": 3.27, "LDA": 3.24, "HSE06": 4.61}, {"member": "Al0.67Sc0.33N", "r²SCAN+rVV10": 3.58, "r²SCAN": 3.6, "PBEsol": 3.15, "LDA": 3.12, "HSE06": 4.43}, {"member": "Al0.83Sc0.17N", "r²SCAN+rVV10": 4.01, "r²SCAN": 4.03, "PBEsol": 3.53, "LDA": 3.52, "HSE06": 4.87}, {"member": "Ga0.75Sc0.25N", "r²SCAN+rVV10": 2.77, "r²SCAN": 2.78, "PBEsol": 2.33, "LDA": 2.52, "HSE06": 3.59}], "agreement": {"margin": 0.03, "all methods": {"on_each_member's_sign": {"agree": 6, "disagree": 0}, "on_each_pair's_order": {"agree": 15, "disagree": 0}}, "r²SCAN against r²SCAN+rVV10": {"on_each_member's_sign": {"agree": 6, "disagree": 0}, "on_each_pair's_order": {"agree": 15, "disagree": 0}, "mean_difference": 0.015, "mean_absolute_difference_as_percent_of_the_mean_size": 0.5, "mean_absolute_difference_in_changes_between_members_as_percent_of_their_mean_size": 1.6}, "PBEsol against r²SCAN+rVV10": {"on_each_member's_sign": {"agree": 6, "disagree": 0}, "on_each_pair's_order": {"agree": 15, "disagree": 0}, "mean_difference": -0.502, "mean_absolute_difference_as_percent_of_the_mean_size": 14.3, "mean_absolute_difference_in_changes_between_members_as_percent_of_their_mean_size": 11.1}, "LDA against r²SCAN+rVV10": {"on_each_member's_sign": {"agree": 6, "disagree": 0}, "on_each_pair's_order": {"agree": 15, "disagree": 0}, "mean_difference": -0.398, "mean_absolute_difference_as_percent_of_the_mean_size": 11.4, "mean_absolute_difference_in_changes_between_members_as_percent_of_their_mean_size": 13.4}, "HSE06 against r²SCAN+rVV10": {"on_each_member's_sign": {"agree": 6, "disagree": 0}, "on_each_pair's_order": {"agree": 15, "disagree": 0}, "mean_difference": 0.84, "mean_absolute_difference_as_percent_of_the_mean_size": 24.0, "mean_absolute_difference_in_changes_between_members_as_percent_of_their_mean_size": 5.2}}}, {"quantity": "the barrier to uniform reversal by the layered hexagonal structure, in meV per formula unit", "methods_and_checks": ["DFT, from structures that the learned potential PET-MAD proposed. Each semilocal functional has its own relaxations, and any other method is a single point on those of r²SCAN+rVV10. A barrier is its top over the starting state, so it leaves out the larger climb from any lower structure on the way. Barriers have no measured values. The nearest checks against measurements follow, for r²SCAN+rVV10. The steepest slope of a uniform reversal's energy against its polarisation, in stress-free cells, against alloy films' coercive fields: 4.0 times as large on 9 values (mark 50%). This missed our marks. In clamped AlScN it's 6 times. Films switch by nuclei and moving walls. That slope's relative changes, against those of coercive fields: the changes are 39% off; 12 of 14 go the right way. This met our marks."], "members": [{"member": "AlN", "r²SCAN+rVV10": 235.3, "r²SCAN": 244.3, "PBEsol": 197.7, "LDA": 197.4, "HSE06": 231.9}, {"member": "GaN", "r²SCAN+rVV10": 458.9, "r²SCAN": 464.6, "PBEsol": 434.6, "LDA": 451.7, "HSE06": 459.6}, {"member": "Al0.75Sc0.25N", "r²SCAN+rVV10": 142.6, "r²SCAN": 152.5, "PBEsol": 103.2, "LDA": 98.4, "HSE06": 139.1}, {"member": "Al0.67Sc0.33N", "r²SCAN+rVV10": 98.3, "r²SCAN": 107.8, "PBEsol": 65.6, "LDA": 59.9, "HSE06": 96.6}, {"member": "Al0.83Sc0.17N", "r²SCAN+rVV10": 173.2, "r²SCAN": 183.3, "PBEsol": 132.0, "LDA": 128.1, "HSE06": 168.9}, {"member": "Ga0.75Sc0.25N", "r²SCAN+rVV10": 249.8, "r²SCAN": 260.1, "PBEsol": 227.1, "LDA": 230.5, "HSE06": 257.3}], "agreement": {"margin": 2.0, "all methods": {"on_each_member's_sign": {"agree": 6, "disagree": 0}, "on_each_pair's_order": {"agree": 15, "disagree": 0}}, "r²SCAN against r²SCAN+rVV10": {"on_each_member's_sign": {"agree": 6, "disagree": 0}, "on_each_pair's_order": {"agree": 15, "disagree": 0}, "mean_difference": 9.08, "mean_absolute_difference_as_percent_of_the_mean_size": 4.0, "mean_absolute_difference_in_changes_between_members_as_percent_of_their_mean_size": 1.2}, "PBEsol against r²SCAN+rVV10": {"on_each_member's_sign": {"agree": 6, "disagree": 0}, "on_each_pair's_order": {"agree": 15, "disagree": 0}, "mean_difference": -33.0, "mean_absolute_difference_as_percent_of_the_mean_size": 14.6, "mean_absolute_difference_in_changes_between_members_as_percent_of_their_mean_size": 6.5}, "LDA against r²SCAN+rVV10": {"on_each_member's_sign": {"agree": 6, "disagree": 0}, "on_each_pair's_order": {"agree": 15, "disagree": 0}, "mean_difference": -32.0, "mean_absolute_difference_as_percent_of_the_mean_size": 14.1, "mean_absolute_difference_in_changes_between_members_as_percent_of_their_mean_size": 12.1}, "HSE06 against r²SCAN+rVV10": {"on_each_member's_sign": {"agree": 6, "disagree": 0}, "on_each_pair's_order": {"agree": 15, "disagree": 0}, "mean_difference": -0.783, "mean_absolute_difference_as_percent_of_the_mean_size": 1.6, "mean_absolute_difference_in_changes_between_members_as_percent_of_their_mean_size": 3.4}}}, {"quantity": "the barrier on the lowest free path found, in meV per formula unit", "methods_and_checks": ["DFT, from structures that the learned potential PET-MAD proposed. Each semilocal functional has its own relaxations, and any other method is a single point on those of r²SCAN+rVV10. A barrier is its top over the starting state, so it leaves out the larger climb from any lower structure on the way. On a free path the rows of atoms needn't reverse in step, so its barrier depends on the cell's size. The main method is r²SCAN+rVV10. The other methods have only the saddle that is highest in the main one. Barriers have no measured values. The nearest checks against measurements follow, for r²SCAN+rVV10. The steepest slope of a uniform reversal's energy against its polarisation, in stress-free cells, against alloy films' coercive fields: 4.0 times as large on 9 values (mark 50%). This missed our marks. In clamped AlScN it's 6 times. Films switch by nuclei and moving walls. That slope's relative changes, against those of coercive fields: the changes are 39% off; 12 of 14 go the right way. This met our marks."], "members": [{"member": "AlN", "r²SCAN+rVV10": 83.1, "r²SCAN": 79.4, "PBEsol": 81.8, "LDA": 85.1, "HSE06": 79.9}, {"member": "GaN", "r²SCAN+rVV10": 111.6, "r²SCAN": 104.7, "PBEsol": 104.6, "LDA": 112.7, "HSE06": 100.8}, {"member": "Al0.75Sc0.25N", "r²SCAN+rVV10": 72.1, "r²SCAN": 69.3, "PBEsol": 68.1, "LDA": 71.0, "HSE06": 68.1}, {"member": "Al0.67Sc0.33N", "r²SCAN+rVV10": 63.8, "r²SCAN": 61.9, "PBEsol": 59.9, "LDA": 59.9, "HSE06": 60.6}, {"member": "Al0.83Sc0.17N", "r²SCAN+rVV10": 73.0, "r²SCAN": 69.8, "PBEsol": 71.0, "LDA": 74.0, "HSE06": 69.1}, {"member": "Ga0.75Sc0.25N", "r²SCAN+rVV10": 87.4, "r²SCAN": 82.9, "PBEsol": 80.5, "LDA": 85.9, "HSE06": 80.0}], "agreement": {"margin": 2.0, "all methods": {"on_each_member's_sign": {"agree": 6, "disagree": 0}, "on_each_pair's_order": {"agree": 13, "disagree": 0, "too_close_to_tell": 2}}, "r²SCAN against r²SCAN+rVV10": {"on_each_member's_sign": {"agree": 6, "disagree": 0}, "on_each_pair's_order": {"agree": 14, "disagree": 0, "too_close_to_tell": 1}, "mean_difference": -3.83, "mean_absolute_difference_as_percent_of_the_mean_size": 4.7, "mean_absolute_difference_in_changes_between_members_as_percent_of_their_mean_size": 10.4}, "PBEsol against r²SCAN+rVV10": {"on_each_member's_sign": {"agree": 6, "disagree": 0}, "on_each_pair's_order": {"agree": 13, "disagree": 0, "too_close_to_tell": 2}, "mean_difference": -4.18, "mean_absolute_difference_as_percent_of_the_mean_size": 5.1, "mean_absolute_difference_in_changes_between_members_as_percent_of_their_mean_size": 14.7}, "LDA against r²SCAN+rVV10": {"on_each_member's_sign": {"agree": 6, "disagree": 0}, "on_each_pair's_order": {"agree": 13, "disagree": 0, "too_close_to_tell": 2}, "mean_difference": -0.4, "mean_absolute_difference_as_percent_of_the_mean_size": 2.2, "mean_absolute_difference_in_changes_between_members_as_percent_of_their_mean_size": 13.4}, "HSE06 against r²SCAN+rVV10": {"on_each_member's_sign": {"agree": 6, "disagree": 0}, "on_each_pair's_order": {"agree": 13, "disagree": 0, "too_close_to_tell": 2}, "mean_difference": -5.42, "mean_absolute_difference_as_percent_of_the_mean_size": 6.6, "mean_absolute_difference_in_changes_between_members_as_percent_of_their_mean_size": 17.2}}}, {"quantity": "the polarisation that reverses by the layered hexagonal structure, in μC/cm²", "methods_and_checks": ["DFT, from structures that the learned potential PET-MAD proposed. Each semilocal functional has its own relaxations, and any other method is a single point on those of r²SCAN+rVV10. The nearest checks against measurements follow, for r²SCAN+rVV10. The polarisation, against the remanent one of AlScN, AlBN, AlYN, AlGdN, GaScN and ZnMgO films: 7% off on 15 values (mark 10%); the changes are 37% off; 6 of 6 go the right way. This met our marks."], "members": [{"member": "AlN", "r²SCAN+rVV10": 131.7, "r²SCAN": 131.5, "PBEsol": 130.5, "LDA": 132.6}, {"member": "GaN", "r²SCAN+rVV10": 131.2, "r²SCAN": 130.6, "PBEsol": 130.8, "LDA": 133.6}, {"member": "Al0.75Sc0.25N", "r²SCAN+rVV10": 114.2, "r²SCAN": 114.5, "PBEsol": 112.8, "LDA": 113.7}, {"member": "Al0.67Sc0.33N", "r²SCAN+rVV10": 106.3, "r²SCAN": 107.2, "PBEsol": 104.1, "LDA": 104.0}, {"member": "Al0.83Sc0.17N", "r²SCAN+rVV10": 120.8, "r²SCAN": 120.8, "PBEsol": 119.6, "LDA": 121.1}, {"member": "Ga0.75Sc0.25N", "r²SCAN+rVV10": 117.6, "r²SCAN": 117.5, "PBEsol": 117.6, "LDA": 119.6}], "agreement": {"margin": 0.3, "all methods": {"on_each_member's_sign": {"agree": 6, "disagree": 0}, "on_each_pair's_order": {"agree": 14, "disagree": 1}}, "r²SCAN against r²SCAN+rVV10": {"on_each_member's_sign": {"agree": 6, "disagree": 0}, "on_each_pair's_order": {"agree": 15, "disagree": 0}, "mean_difference": 0.05, "mean_absolute_difference_as_percent_of_the_mean_size": 0.3, "mean_absolute_difference_in_changes_between_members_as_percent_of_their_mean_size": 5.0}, "PBEsol against r²SCAN+rVV10": {"on_each_member's_sign": {"agree": 6, "disagree": 0}, "on_each_pair's_order": {"agree": 14, "disagree": 0, "too_close_to_tell": 1}, "mean_difference": -1.07, "mean_absolute_difference_as_percent_of_the_mean_size": 0.9, "mean_absolute_difference_in_changes_between_members_as_percent_of_their_mean_size": 7.7}, "LDA against r²SCAN+rVV10": {"on_each_member's_sign": {"agree": 6, "disagree": 0}, "on_each_pair's_order": {"agree": 14, "disagree": 1}, "mean_difference": 0.467, "mean_absolute_difference_as_percent_of_the_mean_size": 1.2, "mean_absolute_difference_in_changes_between_members_as_percent_of_their_mean_size": 17.4}}}]}